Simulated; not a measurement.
{"formula": "Al2TiBr8", "space_group": "C2/c", "property": "lattice thermal conductivity", "of": {"temperature_K": 300}, "method": {"name": "the phonons' Boltzmann equation with three-phonon, four-phonon and isotope scattering but none by spins, and wave-like tunnelling between branches, on forces from r²SCAN+U+rVV10", "program": "The DFT code, phono3py 4.13 and FourPhonon 1.3, with our own scripts for the force constants", "known_error": "Our test against measurement left out runs that failed such a check."}, "notes": ["The crystal is taken as perfectly ordered, and any mixing of its elements on one kind of site, as in a solid solution, would usually lower the conductivity, and greatly if their masses differ widely.", "The forces are those of the antiferromagnetic state that was calculated, at 0 K. Heat that the spins carry is left out, and so is their scattering of phonons. That scattering would lower the lattice's part, above all where the spins are disordered. In our test at 300 K, MnF₂, MnO and MnTe, and NiO and Fe₂O₃ with a U, came out at 0.7 to 1.4 times their measured conductivities, but Cr₂O₃ at 3.4 times.", "An element's sites are numbered in the order in which the structure lists them.", "Wavevectors q are in the reciprocal axes of the conventional cell.", "The remaining notes are on the crystal's structure and ground state.", "In our tests on five chlorides and bromides, the gap in r²SCAN with a U was up to 1.5 eV too narrow.", "r²SCAN+U+rVV10 can choose the wrong magnetic order, or give one to a crystal that really has none."], "caution": "Some of these results are doubtful; see the notes after them.", "structure": {"cell": {"a": 18.126, "b": 7.93, "c": 12.481, "beta": 131.56}, "sites": [["Al", "8f", 0.0896, 0.2552, 0.0332], ["Ti", "4e", 0, 1.0095, 0.25], ["Br", "8f", 0.0709, 0.2396, 0.6887], ["Br", "8f", 0.0896, 0.2594, 0.2209], ["Br", "8f", 0.1597, 0.0066, 0.0347], ["Br", "8f", 0.1692, 0.4878, 0.0515]], "relaxed_in": "r²SCAN+U+rVV10 (U = 1.4 eV on Ti)", "starting_structure": "a calculated one from the Materials Project"}, "values": {"conductivity_W_per_m_K": null}, "ground_state": {"method": "r²SCAN+U+rVV10", "program": "dft", "energy_above_hull_meV_per_atom": 0, "magnetic_order": "antiferromagnetic"}, "notes_on_the_results": {"notes": ["The conductivity isn't settled, since much of the heat would pass by tunnelling between modes, which this method overestimates in a crystal of weakly bound layers, chains or molecules.", "The solution itself came to 0.50 W/(m K), as a mean over directions. That and the figures below may be far off, and count as no values. The force constants were fitted to the forces in 70 randomly displaced supercells, with Born charges found by perturbation theory with PBEsol+U, on the crystal as relaxed in that, with a U of 4 eV on Ti.", "By direction, the solution came to 0.53 W/(m K) along a, 0.36 along b and 0.89 along c, and its principal values are 0.25, 0.36 and 0.89. The lowest lies 1° from the normal to b and c. The lowest isn't settled, since much of it is tunnelling between modes, which this method overestimates across weakly bound layers or chains. The middle principal value, 0.36, may be too high, since 21% of it is tunnelling between modes, which this method overestimates across weakly bound chains or molecules.", "The heat capacity is 1.27 MJ/(m³ K). In displacements as large as classical thermal motion's, the cubic forces are 21% of the harmonic ones. The strongest bonds set that figure, which says little of a loosely held atom. Over all the modes, most of which carry little heat, the phonons' widths are on average 3.0% of their frequencies. Four-phonon collisions make 17% of the scattering of those that carry the heat.", "Half of the heat is carried by phonons below 23 cm⁻¹, and nine tenths below 122, in a spectrum that reaches 457 and whose widest gap runs from 226 to 357. Half is carried by free paths of over 9.4 nm, in modes that hold 1.2% of the heat capacity. Half is carried by phonons that are faster than 1.3 km/s, and half by those that live longer than 6.8 ps. These medians follow whichever modes still carry the heat, so more scattering can raise them.", "By frequency, in steps of 50 cm⁻¹ from zero, the shares of the heat are 77, 11, 5, 0, 0, 0, 0 and 4%, with 2% above 400. By branch, counted from the lowest at each wavevector, the first 6 carry 19, 22, 23, 4, 5 and 1%, and the other 60 together 27%.", "These are the 8 modes with the largest shares of the heat on this mesh of 270 wavevectors, each with its number of equivalent wavevectors, its frequency, speed and lifetime, and their joint share: branch 3 at q = (1/3, 0, −1/5), ×2, 19 cm⁻¹, 3.0 km/s, 18 ps, 3.4%; branch 3 at q = (0, 0, 1/5), ×2, 18 cm⁻¹, 2.6 km/s, 17 ps, 2.9%; branch 3 at q = (1/3, 1/9, −1/5), ×4, 21 cm⁻¹, 2.6 km/s, 11 ps, 2.7%; branch 3 at q = (0, 1/9, 1/5), ×4, 21 cm⁻¹, 2.5 km/s, 10 ps, 2.5%; branch 2 at q = (0, 1/9, 0), ×2, 7 cm⁻¹, 1.6 km/s, 66 ps, 2.4%; branch 3 at q = (0, 1/9, 0), ×2, 10 cm⁻¹, 2.0 km/s, 31 ps, 1.9%; branch 2 at q = (1/3, 0, −1/5), ×2, 9 cm⁻¹, 1.6 km/s, 29 ps, 1.6%; branch 1 at q = (0, 1/9, 1/5), ×4, 12 cm⁻¹, 1.4 km/s, 18 ps, 1.5%. The modes nearest Γ also stand for the longer waves that the mesh misses, so their shares, and those of the lowest frequencies, depend on the mesh. The four-phonon rates are sampled at random, so the lifetime and share of a mode that is scattered mostly that way can be far off.", "It would be 19% higher without four-phonon scattering, the same with one isotope of each element, and the same by relaxation times, which treat every collision as resisting the flow. Tunnelling between modes gives 22% of it, or 0.11 W/(m K), which is left out of the shares of the heat above. Our own correction for the longest sound waves, which phono3py's mesh samples poorly, gives 11% of the conductivity. In grains of 100 nm, whose walls scatter every phonon, it is 0.45 W/(m K), or 90% as much. That includes 0.11 W/(m K) of tunnelling, which was calculated again with the walls' scattering added to the modes' widths. Of the heat in those grains, tunnelling aside, half is carried below 26 cm⁻¹ and nine tenths below 136, and the lowest three branches carry 59%. Tunnelling isn't calculated again for the mean values without four-phonon scattering and with one isotope of each element, but is held at 0.11 W/(m K).", "By the fitted force constants, the lowest optical mode at Γ is 34 cm⁻¹, with 93% of its kinetic energy on Br (40% on Br3 and 39% on Br4); and the lowest mode of the waves that double the cell, at the zone-boundary point q = (1, 0, 0), is 17 cm⁻¹, moving the atoms mostly along b, with 87% of its kinetic energy on Br (25% on Br3 and 24% on Br4). Under 40 cm⁻¹ the fit can be off by tens of cm⁻¹, and can hide a weak instability. A mode can be low because its atoms are heavy, so these shares needn't show which atom is held most loosely.", "A separate calculation of its harmonic spectrum, by frozen waves, found no imaginary mode at its own wavevectors."]}, "run_times": {"this_property": ["Drawing of randomly displaced supercells: 2 s on 4 vCPUs (Intel Xeon).", "r²SCAN+U+rVV10 single point, 74 runs (spin-polarised): from 16 s (66 atoms, 1 k-point) to 5.7 min (110 atoms, 2 k-points) on 16 vCPUs, summing to 1.7 h.", "PBEsol+U single point, 4 runs (22 atoms, spin-polarised): from 36 s (12 k-points, light settings) to 52 s (18 k-points) on 4 vCPUs (Intel Xeon), summing to 2.8 min.", "PBEsol+U search for the lowest filling of the orbitals, 2 runs (22 atoms, spin-polarised, light settings): 22 s (4 k-points) and 1.8 min (9 k-points) on 4 vCPUs (Intel Xeon).", "PBEsol+U relaxation, 2 runs (22 atoms, spin-polarised): 24 s (18 k-points, 9 steps) and 53 s (60 k-points, 2 steps) on 16 vCPUs.", "PBEsol+U single point with band energies, 2 runs (22 atoms, 60 k-points, spin-polarised): 20 s (bands at 27 k-points) and 74 s (bands at 59 k-points) on 16 vCPUs.", "PBEsol+U DFPT permittivity and Born charges with their ground state (22 atoms, 18 k-points, 144-point k-mesh for the field's response in a reduced basis, spin-polarised): 7.2 min on 32 vCPUs (Intel Xeon).", "phono3py and FourPhonon, phonon Boltzmann transport with three-phonon scattering and randomly sampled four-phonon processes, after a fit of force constants to given forces (22 atoms, 270 three-phonon q-points): 7.8 min on 16 vCPUs (AMD EPYC).", "Together these used 35 vCPU-hours."]}}